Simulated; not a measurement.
{"formula": "LaZnAsO", "space_group": "P4/nmm", "property": "point defect", "of": {"defect": "Zn vacancy"}, "method": {"name": "HSE06 supercell at one k-point, with the atoms held where r²SCAN left them after a search in PBEsol, and corrected for its size", "program": "VASP 6.6.1, with our DFT code for the band gap and the permittivities, and pydefect 0.10.1 for the correction", "known_error": "This sort of defect wasn't checked systematically, but donors' levels deeper than 0.1 eV were 0.3 eV from measured ones on average, and anion vacancies' 0.5 eV."}, "notes": ["Charges from +2 to −2 were calculated, in a supercell of 64 atoms whose images lie 11.6 Å apart. There, at one mean-value k-point, away from Γ, VASP relaxed 20 defect structures with PBEsol, and then, with r²SCAN, the best at each charge that the defect held. A relaxation stops, often at its first step in the second functional, once it is predicted to gain under 4 meV more in the first or 8 meV in the second, and that gain is counted. One that runs out of steps may have up to 50 meV left. The size correction (after Kumagai and Oba) uses a static permittivity of 20 to 26 by axis.", "At a charge of 0 or above, the vacancy's holes can bond the anions around it in many ways. So further starting structures brought those anions together, or moved one towards the empty site. The most promising new structures, if any, were also relaxed in r²SCAN, and count where it finds them clearly lower. A still lower one isn't ruled out."], "caution": "Some of these results are doubtful; see the notes after them.", "values": {"host_band_gap_eV": 1.31, "stable_charges": null, "transition_levels": [{"charges": "0/-2", "above_valence_band_eV": null, "below_conduction_band_eV": null}]}, "structure": {"origin_choice": 2, "cell": {"a": 4.09, "c": 9.109}, "sites": [["La", "2c", 0.25, 0.25, 0.3662], ["Zn", "2a", 0.75, 0.25, 0], ["As", "2c", 0.25, 0.25, 0.8314], ["O", "2b", 0.75, 0.25, 0.5]], "relaxed_in": "r²SCAN", "starting_structure": "a calculated one from the Materials Project"}, "ground_state": {"method": "r²SCAN", "program": "our DFT code", "energy_above_hull_meV_per_atom": 0, "magnetic_order": "none"}, "notes_on_the_results": {"notes": ["VASP then ran HSE06 on four of the defect's structures and on the perfect cell, with the atoms held. Those are the states that were stable in r²SCAN or might become so, and the hybrid hasn't tested any other charge. The valence-band top is the perfect cell's highest level, moved by r²SCAN's step from its k-point to the true top, and the gap of 1.3 eV is HSE06's by our DFT code.", "A carrier that is widely spread in r²SCAN isn't shown to be localised in the hybrid. In so small a cell its exchange with itself and the size correction then make its level too deep, so that isn't settled. In our tests such acceptors came out 0.15 to 0.35 eV deeper than measured.", "As the Fermi level rises through the gap, the defect's charge seems to go from 0 to −2. (0/−2) isn't settled, and came out 0.07 eV above the valence-band top and 1.23 eV below the conduction-band bottom. It takes more than one electron at once, but there the charge −1 lies 0.01 eV higher by a hydrogen-like estimate, so near that a negative U isn't shown. No positive state was found to be stable in the gap (though the crossing (+2/0) lies only 0.14 eV inside the valence band).", "Counting from the valence-band top, the study from r²SCAN's energies, in the same gap, has (0/−1) shallow, about 0.015 eV from the valence-band top by a hydrogen-like model; (−1/−2) shallow, about 0.06 eV from the valence-band top by a hydrogen-like model.", "At a charge of −2, its 4 nearest As (at first 2.56 Å away) move about 0.05 Å outwards, and its 4 nearest Zn (at first 2.89 Å away) move about 0.2 Å inwards. At a charge of 0, its 4 nearest As (at first 2.56 Å away) move by up to 0.2 Å outwards and 0.8 Å inwards, and its 4 nearest Zn (at first 2.89 Å away) move by up to 0.5 Å outwards and 0.2 Å inwards, and two As have formed a bond of 2.63 Å.", "In HSE06 some of the charge is in a band at a charge of −1, so that state is left out.", "These further numbers aren't settled. A state at a charge of −1 isn't counted, since some of the charge is in a band. If it is counted, then by HSE06's own states, at +2, 0, −1 and −2, (−1/−2) lies 0.33 eV above the valence-band top. The energy of so spread a hole depends on the cell. At its one k-point, the perfect crystal's highest filled level lies 0.09 eV below the valence-band top, and the hole gains up to 0.11 eV by exchange with itself.", "The remaining notes are on the crystal's structure and ground state.", "At its size, the gap in r²SCAN is typically 20 to 40% too narrow, by our tests, and can be under half the real one."]}, "run_times": {"this_property": ["Our DFT code, r²SCAN single point (8 atoms, 64 k-points): 7 s on 4 vCPUs (AMD EPYC).", "Our DFT code, HSE06 single point with band energies (8 atoms, 147 k-points, bands at 3 k-points): 74 s on 16 vCPUs (AMD EPYC).", "Our DFT code, r²SCAN single point with band energies (8 atoms, 128 k-points, bands at 4 k-points): 8 s on 4 vCPUs (AMD EPYC).", "Our DFT code, r²SCAN DFPT Γ-point phonons, permittivity and Born charges with their ground state (8 atoms, 144 k-points, 1,152-point k-mesh for the density and further k-points of its own for the field's response): 57 s on 16 vCPUs (AMD EPYC).", "pydefect, finite-size charge corrections, 20 runs: 2 to 3 s each on 4 vCPUs (AMD EPYC), summing to 45 s.", "Its runs, timed or not, include those on the perfect crystal, and the semilocal search for the defect's structures."]}}